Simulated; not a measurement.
{"formula": "Cs3NdMo3O12", "space_group": "Pnma", "property": "refractive index and optical absorption", "method": {"name": "r²SCAN by independent particles, moved to HSE06's gap, without excitons, local fields, phonons or spin–orbit coupling", "program": "our DFT code", "known_error": "We have no test with 4f electrons held in the core, and in our tests on 54 other crystals with direct gaps over 1.2 eV, it missed the refractive index measured below the gap by 3% on average."}, "notes": ["The 4f electrons of Nd are held in the core, so every transition from or to them is missing, and the real crystal can absorb light below these onsets.", "The onsets share the error of HSE06's gap. In our tests on 35 oxides of early transition metals to which it gave over 4 eV, HSE06's gap was always wider than the measured one, mostly an edge of absorption, by 1.0 eV on average.", "The remaining notes are on the crystal's structure and ground state.", "Nd is calculated as trivalent, with its 4f electrons held in the core, so their moment and levels are left out. Its PAW file is pslibrary's, regenerated with an added f projector that was set by agreement with VASP.", "The gap in r²SCAN is usually too narrow, but the 4f levels that are left out, above all Pr's and Tb's, can really lie inside a wide gap, and make the real one narrower still."], "values": {"refractive_index_at_long_wavelengths": 1.82, "electronic_permittivity": 3.33, "refractive_index_at_589_nm": 1.86, "refractive_index_at_589_nm_by_polarisation": {"along a": 1.84, "along b": 1.86, "along c": 1.87}, "birefringence_at_long_wavelengths": 0.029, "birefringence_at_589_nm": 0.031, "abbe_number": 34, "onset_of_direct_absorption_at_1_per_μm_eV": 5.42, "onset_above_band_gap_eV": 0.15, "onset_of_direct_absorption_at_10_per_μm_eV": 5.89, "direct_absorption_at_589_nm_per_μm": 0, "efficiency_of_an_ideal_solar_cell_0.5_μm_thick_by_direct_absorption_percent": 0.0}, "structure": {"cell": {"a": 9.298, "b": 6.384, "c": 25.815}, "sites": [["Cs", "4c", 0.0242, 0.25, 0.093], ["Cs", "4c", 0.0976, 0.25, 0.6822], ["Cs", "4c", 0.1923, 0.25, 0.2587], ["Nd", "4c", 0.3165, 0.25, 0.96], ["Mo", "4c", 0.1142, 0.25, 0.8251], ["Mo", "4c", 0.2588, 0.25, 0.5254], ["Mo", "4c", 0.4804, 0.25, 0.1012], ["O", "4c", 0.0692, 0.25, 0.5165], ["O", "4c", 0.1416, 0.25, 0.8939], ["O", "4c", 0.2804, 0.25, 0.7921], ["O", "4c", 0.3006, 0.25, 0.5909], ["O", "4c", 0.3393, 0.25, 0.0554], ["O", "4c", 0.4035, 0.25, 0.1632], ["O", "8d", 0.0218, 0.0225, 0.8052], ["O", "8d", 0.0868, 0.02, 0.4039], ["O", "8d", 0.1692, 0.526, 0.9936]], "relaxed_in": "r²SCAN", "starting_structure": "a measured one from the Crystallography Open Database"}, "ground_state": {"method": "r²SCAN", "program": "our DFT code", "energy_above_hull_meV_per_atom": 3, "magnetic_order_without_4f_moments": "none"}, "notes_on_the_results": {"notes": ["Every transition is moved up by 1.07 eV, which makes the least direct gap 5.27 eV, as in HSE06. That is also its band gap.", "The transition across r²SCAN's least direct gap, at Γ, is forbidden or nearly so: its Kane energy 2|p|²/m is under 0.01 eV. The first transition at that point whose mean Kane energy is 1 eV or more lies 0.74 eV higher.", "Some polarisation reaches 1 per μm at 5.41 eV, and at 5.53 eV all of them do, a spread of 0.11 eV. By axis, it is first reached at 5.53 eV along a, 5.41 eV along b and 5.42 eV along c.", "Up to 12 eV, the mean ε₂, smoothed by 0.1 eV, has peaks of 7.6 at 6.4 eV, 4.9 at 9.4 eV and 3.8 at 11.0 eV."]}, "run_times": {"this_property": ["Our DFT code, HSE06 single point (76 atoms, 6 k-points): 7.3 min on 32 vCPUs (Intel Xeon).", "Our DFT code, r²SCAN single point with independent-particle optics (76 atoms, 18 k-points, 675 bands, k·p interpolation between the k-points): 3.5 min on 16 vCPUs (AMD EPYC).", "Our DFT code, r²SCAN single point with independent-particle optics (76 atoms, 18 k-points, 1 k-point for the optics, 233 empty bands): 4.5 min on 16 vCPUs (Intel Xeon).", "Together these used 6.0 vCPU-hours."]}}